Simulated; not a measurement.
{"material": "amorphous Ti₄₅Hf₃₁W₁₅Ta₉ oxide", "nominal_atomic_percent": {"Hf": 9.7, "O": 68.7, "Ta": 2.82, "Ti": 14.08, "W": 4.69}, "how_its_cells_were_made": "The learned potential PET-MAD-S 1.6 cooled 6 melts of about 99 atoms (starting temperature 3500 to 4400 K) at 76 to 96 K/ps, with its pressure corrected to DFT's, to 45% of their starting temperature, and then to 300 K in a few ps. VASP, in r²SCAN+rVV10 without spin, then relaxed each glass's atoms and volume at 0 K. Springs kept the hot anions from pairing. So fast a quench leaves more disorder than a real glass has, and the composition may really crystallise or unmix.", "cell": "Number 3 of 6. One cell's values scatter about the glass's.", "atoms_in_the_cell": {"Hf": 10, "O": 68, "Ta": 2, "Ti": 14, "W": 5}, "structure": {"method": "A learned potential's quench, last relaxed in r²SCAN+rVV10 by our DFT code.", "cubic_cell_side_angstrom": 11.208, "positions_angstrom": {"Hf": [[3.5, 10.25, 8.87], [5.71, 11.09, 0.05], [8.85, 1.95, 3.24], [6.5, 6.05, 7.43], [2.66, 5.39, 7.03], [6.93, 8.51, 4.73], [5.58, 1.03, 3.61], [0.58, 6.08, 1.17], [3.0, 3.89, 2.38], [6.76, 9.43, 8.13]], "O": [[8.35, 9.94, 5.51], [2.04, 4.71, 0.72], [2.27, 1.82, 2.07], [3.47, 8.39, 9.73], [0.6, 2.39, 7.88], [10.96, 9.98, 6.47], [1.84, 3.1, 4.02], [5.99, 1.7, 10.51], [6.36, 9.44, 1.15], [3.15, 3.4, 6.52], [0.11, 8.36, 4.09], [4.27, 5.49, 2.4], [10.33, 3.06, 4.21], [3.6, 0.0, 10.74], [8.33, 8.8, 3.11], [4.01, 3.16, 0.72], [2.88, 0.77, 7.94], [3.69, 0.36, 4.31], [8.16, 3.51, 2.31], [5.97, 4.59, 6.11], [5.52, 10.23, 9.46], [3.76, 5.52, 5.01], [8.85, 7.07, 9.86], [8.54, 9.77, 8.83], [10.56, 7.26, 7.5], [4.85, 8.1, 5.16], [9.64, 9.66, 0.76], [10.07, 0.28, 3.96], [1.91, 9.37, 7.91], [0.29, 6.36, 10.37], [10.36, 3.33, 10.25], [4.17, 5.74, 10.7], [6.9, 7.96, 6.68], [7.84, 11.11, 11.09], [2.4, 9.36, 5.12], [4.54, 3.44, 9.35], [7.49, 0.44, 2.55], [1.72, 7.0, 6.44], [1.98, 2.3, 10.5], [10.86, 9.06, 9.81], [1.5, 10.6, 2.85], [6.5, 5.06, 9.1], [5.31, 1.83, 5.89], [4.84, 0.76, 1.73], [4.36, 6.27, 7.7], [8.45, 5.43, 6.98], [6.81, 0.01, 7.13], [10.63, 0.57, 9.89], [6.16, 7.63, 9.02], [10.58, 4.48, 1.5], [9.75, 1.73, 1.38], [9.16, 1.2, 6.55], [7.68, 3.65, 10.84], [4.62, 2.98, 3.63], [5.85, 10.29, 4.41], [1.3, 7.92, 1.62], [8.72, 7.36, 5.11], [3.4, 7.96, 3.1], [1.28, 0.99, 5.45], [10.37, 5.77, 4.36], [1.41, 5.34, 3.09], [6.26, 6.88, 3.59], [2.2, 4.88, 8.88], [10.02, 6.93, 1.86], [4.58, 9.85, 7.12], [7.35, 1.78, 4.61], [0.75, 4.56, 6.05], [7.12, 2.61, 8.11]], "Ta": [[9.29, 3.4, 0.73], [8.03, 10.05, 1.65]], "Ti": [[1.25, 8.74, 6.46], [7.11, 1.57, 6.54], [4.73, 3.48, 5.45], [1.64, 8.81, 3.1], [9.69, 6.25, 6.14], [2.03, 0.86, 3.77], [4.5, 7.02, 9.46], [3.13, 4.31, 10.36], [4.2, 9.82, 5.38], [2.01, 1.87, 6.91], [9.81, 7.53, 3.46], [0.31, 2.14, 9.66], [3.2, 1.54, 0.53], [9.46, 10.46, 10.27]], "W": [[0.42, 4.29, 4.33], [6.36, 3.26, 9.6], [4.46, 6.66, 3.74], [9.75, 10.99, 5.65], [10.44, 7.42, 9.36]]}}, "density": {"method": "The volume that VASP's r²SCAN+rVV10 gave after the learned potential's quench.", "known_error": "It was 4% from the measured density (root mean square) in 45 oxide glasses and dense films.", "g_per_cm3": 5.69}, "thermal_conductivity": {"method": "Calculated by the harmonic theory of Allen and Feldman, in r²SCAN+rVV10 without spin, by our plane-wave PAW DFT code. That relaxed the cell's atoms again at its volume, to 0.003 eV/Å, and found its force constants by perturbation theory, at 500 eV and Γ. They were interpolated to 4×4×4 wavevectors, with the long-ranged forces of the Born charges. A mode's diffusivity sums its couplings to the others by the heat flux, and we gave that sum's delta function a Gaussian's standard deviation of 1.1 meV, which is four spacings of the lower half of the modes. The modes have Bose–Einstein statistics, and the structure is frozen at every temperature. Anharmonicity, the long free paths of sound waves, any electrons' heat and a film's interfaces are left out.", "known_error": "It usually reads low, and it failed its check on films. For about 55 bulk oxide glasses at room temperature, it gave a median 0.8 of the measured value, and 0.65 to 1.1 for eight in ten. About a quarter of those were measured as diffusivities, which we multiplied by our own heat capacities. For 19 oxide and nitride films the median was 0.8 too, but that range was 0.5 to 1.6, and it predicted the changes between one laboratory's films no better than assuming none. In–Zn and In–Ga–Zn oxides read 0.45 to 0.75, and no oxide of Hf or Zr could be checked. Other temperatures are nearly unchecked, and the cold values can be much lower still, as Si₃N₄'s was at 100 K.", "cautions": ["Some of these results are doubtful; see the notes after them."], "at_300_k_w_per_m_k": 0.68, "along_x_y_and_z_at_300_k_w_per_m_k": [0.721, 0.709, 0.609], "by_temperature_w_per_m_k": {"100 K": 0.363, "150 K": 0.483, "200 K": 0.568, "250 K": 0.632, "300 K": 0.68, "400 K": 0.743, "500 K": 0.781, "600 K": 0.805}, "notes_on_the_results": {"cautions": ["In this cell, some interpolated modes away from Γ are imaginary, and are left out."]}}, "dielectric_response": {"method": "Perturbation theory in r²SCAN+rVV10 by our DFT code, on a shifted 2×2×2 mesh, with the ions' part from the harmonic modes at Γ. One soft mode can dominate that part in a cell.", "known_error": "These weren't themselves checked against measurements. In 356 oxide cells both constants were a median 2% above those of a method in VASP, whose static constant erred by about 25% against measured oxides. That one was 1.6 to 1.8 times too high for five of nine films with much La or Zr, and only 0.4 to 0.6 of the four highest measured constants, those of Nb₂O₅, SrTa₂O₆, LaLuO₃ and a bismuth borate.", "electronic_dielectric_constant": 4.05, "static_dielectric_constant": 13.9, "mean_born_charges_e": {"Hf": 5.37, "O": -2.3, "Ta": 5.38, "Ti": 4.64, "W": 5.43}}, "run_times": ["r²SCAN+rVV10 relaxation, perturbation theory with a field and Allen–Feldman sums in our DFT code (99 atoms): 786 s on 16 vCPUs (AMD EPYC)."]}